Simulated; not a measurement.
{"formula": "CaYPdGa", "space_group": "F-43m", "property": "relaxed structure and formation energy", "method": {"name": "r²SCAN", "program": "dft", "known_error": "On alloys and other crystals with few anions or none in our tests, it missed measured formation enthalpies by 0.05 eV per atom and volumes by 1.5% on average. Its competing phases and elements may have used any of our builds. Put on one zero, their energies agreed within 0.13 meV per atom in nine of ten, but about one magnetic run in fifty ended in another state."}, "notes": ["A learned potential took the relaxation's first steps, and DFT finished it. No distortion of lower symmetry was looked for, except any that an order of spins or orbitals brings, so the crystal may be unstable against one.", "The hull is built from a list of measured and predicted phases of these elements, in the same method. Most of those were relaxed by a learned potential and then loosely by DFT, which in a few left the potential's cell as it was.", "In our tests the cohesive energies of 22 transition metals missed by 0.4 eV per atom on average, and a compound carries its elements' errors in proportion.", "The states at the Fermi level are averaged over about 0.1 eV.", "Our list of phases has no other structure of this formula, so none was compared."], "structure": {"cell": {"a": 7.098}, "sites": [["Ca", "4a", 0, 0, 0], ["Y", "4b", 0.5, 0.5, 0.5], ["Pd", "4c", 0.25, 0.25, 0.25], ["Ga", "4d", 0.75, 0.75, 0.75]], "relaxed_in": "r²SCAN", "before_relaxation": {"source": "a calculated one from the Alexandria database", "space_group": "F-43m", "cell": {"a": 7.138}, "sites": [["Ca", "4a", 0, 0, 0], ["Y", "4b", 0.5, 0.5, 0.5], ["Pd", "4c", 0.25, 0.25, 0.25], ["Ga", "4d", 0.75, 0.75, 0.75]]}}, "values": {"formation_energy_eV_per_atom": -0.645, "energy_above_hull_meV_per_atom": 111, "cohesive_energy_eV_per_atom": 3.93, "band_gap_eV": 0.0, "states_at_fermi_level_per_eV_per_atom": 0.58, "unenhanced_sommerfeld_coefficient_mJ_per_K2_per_mol_of_atoms": 1.36, "density_g_per_cm3": 5.67, "volume_Å3_per_atom": 22.35, "magnetic_order": "none", "dimensions_of_bonding": 3, "is_polar": false, "nearest_neighbours_Å": {"Ca–Ga": 3.07, "Ca–Pd": 3.07, "Y–Pd": 3.07}, "neighbours": {"Ca": "4 Pd at 3.07 Å, 4 Ga at 3.07 Å and 6 Y at 3.55 Å", "Y": "4 Pd at 3.07 Å, 4 Ga at 3.07 Å and 6 Ca at 3.55 Å", "Pd": "4 Y at 3.07 Å and 4 Ca at 3.07 Å", "Ga": "4 Ca at 3.07 Å and 4 Y at 3.07 Å"}, "shortest_distances_of_other_pairs_Å": {"Pd–Ga": 3.55}, "lowest_mixture_of_other_formulas": [{"formula": "Ca3Pd2Ga2", "space_group": "Pbcm", "share_of_atoms": 0.318, "formation_energy_eV_per_atom": -0.744, "structure_is_from": "the Materials Project"}, {"formula": "YGa", "space_group": "Cmcm", "share_of_atoms": 0.273, "formation_energy_eV_per_atom": -0.764, "structure_is_from": "the Materials Project"}, {"formula": "YPd", "space_group": "Cmcm", "share_of_atoms": 0.227, "formation_energy_eV_per_atom": -0.921, "structure_is_from": "the Materials Project"}, {"formula": "Ca5Pd2Ga", "space_group": "I4/mcm", "share_of_atoms": 0.182, "formation_energy_eV_per_atom": -0.56, "structure_is_from": "Alexandria"}], "energy_above_that_mixture_meV_per_atom": 111}, "notes_on_the_results": {"notes": ["The formation energy is relative to fcc Ca, hcp Y (ferromagnetic in r²SCAN, unlike the real metal; the moments lower that metal by about 40 meV per Y atom), fcc Pd (ferromagnetic in r²SCAN, unlike the real metal; the moments lower that metal by about 10 meV per Pd atom) and α-Ga.", "No lower state came from starting with parallel or opposed spins."]}, "run_times": {"relaxation_and_ground_state": ["The learned potential PET-MAD, first guess at the structure, which DFT may not use (4 atoms): 8 s on 4 vCPUs (AMD EPYC).", "r²SCAN single point, 9 runs: from 6 s (4 atoms, 7×7×7 k-mesh, spin-polarised, light settings) to 42 s (8 atoms, 256 k-points, spin-polarised, light settings) on 4 vCPUs (Intel Xeon), summing to 2.4 min.", "r²SCAN relaxation, 2 runs (4 atoms, 4 steps): 11 s (432 k-points) and 26 s (13×13×13 k-mesh) on 4 vCPUs (Intel Xeon).", "r²SCAN single point with band energies (4 atoms, 8×8×8 k-mesh, bands at 96 k-points): 21 s on 4 vCPUs (Intel Xeon).", "Together these used 14 vCPU-minutes."]}}